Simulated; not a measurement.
{"step": "RhO* → Rh* + O*", "face": "Rh(111)", "about": "Part of a network of reactions for the thermal atomic layer deposition of Rh on itself. The slab was cut from the crystal at rev-vdW-DF2's lattice (a = 3.811 Å), and is 6.6 Å thick, with its lowest 50% of atoms held. In rev-vdW-DF2's tests of this slab with Cl, CO and an adatom, a finer k-mesh than the energies' moved an energy of adsorption by up to 0.01 eV (0.6%), a wider cell (where the site was the same) by 0.04 eV (2.1%), and more held layers by 0.06 eV (3.0%), where the percentages are of those energies' mean size. The clean slab has no moment in rev-vdW-DF2, but r²SCAN+rVV10 has a magnetic state that is 3 meV an atom lower, which isn't used.", "method": "Plane-wave PAW DFT in our DFT code. rev-vdW-DF2 made the structures and vibrations, from starts that learned potentials proposed, and r²SCAN+rVV10, optB88-vdW and RPBE are single points on those structures. optB88-vdW is close kin to rev-vdW-DF2, so their agreement shows little, and RPBE has no dispersion, so it binds large fragments too weakly. A star marks what is adsorbed. Each fragment is alone in its cell on a clean face, where a film that grows is crowded and rough. Energies are electronic, with no zero-point energy unless they say so. The slab is Rh64, with its lowest 32 atoms held, in a cell of 1.01 nm² by 22.5 Å, with a dipole correction. Its k-mesh is 2×2 shifted for structures and 3×3 shifted for energies, which are extrapolated from a Gaussian smearing of 0.2 eV. Each energy had a search for lower electronic states. rev-vdW-DF2's also tested for a magnet, and the other methods have spin only where it found one. Wavenumbers are with the slab held still, so by the reduced mass the stretch of a bond to one of its atoms is too low, by up to about half where that atom is much the lighter. Reactants and products are each at their lowest found, and apart, from runs that aren't among those timed here. Atoms count as bonded within 1.22 times the sum of their covalent radii plus 0.1 Å, and hollows of different stacking aren't told apart.", "search": "The learned potential PET-MAD began 18 scans and 40 guesses with the bonds half made, and refined the lowest, which it also tried at 24 other places. Another learned potential climbed from 32 copies of the lowest tops. DFT tried 3 of the lowest paths, and a lower one may exist. Moves between sites and conformers are taken to be faster than the step. One calculator jumped between all these structures, which is the likely cause of any warning on its trajectory's energy.", "known_errors": ["Against 15 barriers of small molecules on Ru, Rh, Ir and NiAl, derived from measurements (three are those of functionals that match molecular beams, one of them RPBE), the mean absolute error was 0.41 eV (46% of the mean size) in rev-vdW-DF2, 0.50 (55%) in r²SCAN+rVV10, 0.35 (39%) in optB88-vdW and 0.16 (18%) in RPBE. On average rev-vdW-DF2 put the 7 from the gas 0.56 eV (77%) too low, the 5 splittings on the surface 0.29 eV (31%) too low and the 3 recombinations 0.28 eV (22%) too high. In rev-vdW-DF2, 29 differences between them of over 0.2 eV (0.87 on average) were 58% off, and 86% had the right sign. So rev-vdW-DF2 missed our pass mark (0.2 eV and 25%, with differences under 50% off and 85% right in sign). RPBE met it. Trends between faces are barely tested. No measured case had a halogen, a precursor or a large ligand, or was on Mo or a silicide.", "In all 26 whole reactions that were checked against tabulated enthalpies (of metal halides, carbonyls and RuO₄), all four methods put the way from the gaseous precursor to the film too far uphill, by a mean 1.6 to 1.9 eV a molecule (47% to 57% of the mean size). Their spread doesn't show this error, and how it's shared among the steps is unknown.", "A random 162 steps were searched again on PET-MAD alone, about three times as hard and from another seed. In rev-vdW-DF2 its top was over 0.1 eV lower (about 14% of a typical barrier) in 24, and that much higher in 11. Only 10 of the lower ones were converged saddles that lead to the products, and those were at most 0.5 eV lower.", "As a test of the program alone, VASP made r²SCAN+rVV10 single points on the same structures for 1099 steps of smaller fragments without spin. Its barriers differed from our DFT code's by a mean 0.004 eV (0.6% of their mean size), and by at most 0.03."], "outcome": "The top is a saddle that was converged on DFT's forces, with a negative curvature along its mode. DFT relaxations from its two sides gave the structures before and after it. Those could stop at 0.05 eV/Å, so either may be a shelf and no true minimum.", "top_above_the_reactants_eV": {"rev-vdW-DF2": 0.13, "r²SCAN+rVV10": 0.14, "optB88-vdW": 0.12, "RPBE": 0.13, "range": "0.02 eV, 15% of their mean size (0.02 eV without RPBE)"}, "reaction_energy_eV": {"rev-vdW-DF2": -0.28, "r²SCAN+rVV10": -0.29, "optB88-vdW": -0.28, "RPBE": -0.28, "range": "0.01 eV, 4% of their mean size (0.01 eV without RPBE)", "signs": "agree"}, "rates": {"about": "By transition-state theory, at kT/h over the highest in free energy of the top and the two sides, with no tunnelling, diffusion or count of equivalent paths. Where two fragments meet, a constant is per site, and is to be multiplied by both coverages. The adsorbate's atoms vibrate harmonically on a rigid slab, with imaginary modes and those under 50 cm⁻¹ raised to that, which understates the entropy of what is loosely bound.", "°C": [200, 300, 400], "forward": {"rev-vdW-DF2_zero_point_change_to_the_top_eV": -0.02, "rev-vdW-DF2_prefactor_over_the_top_at_300_°C_per_s": "6.1e+12", "log10_rate_constant_per_s": {"rev-vdW-DF2": [11.6, 11.8, 12.0], "r²SCAN+rVV10": [11.4, 11.7, 11.9], "optB88-vdW": [11.7, 11.9, 12.1], "RPBE": [11.6, 11.8, 12.0], "range": [0.3, 0.2, 0.2], "range_without_RPBE": [0.3, 0.2, 0.2]}}, "backward": {"rev-vdW-DF2_zero_point_change_to_the_top_eV": -0.02, "rev-vdW-DF2_prefactor_over_the_top_at_300_°C_per_s": "7.5e+12", "log10_rate_constant_per_s": {"rev-vdW-DF2": [8.8, 9.5, 10.0], "r²SCAN+rVV10": [8.5, 9.3, 9.8], "optB88-vdW": [8.9, 9.6, 10.1], "RPBE": [8.7, 9.4, 10.0], "range": [0.4, 0.3, 0.3], "range_without_RPBE": [0.4, 0.3, 0.3]}}}, "in_rev-vdW-DF2": {"apart": {"RhO*": "Rh to 3 Rh; O to 2 Rh", "Rh*": "Rh to 3 Rh", "O*": "O to 3 Rh"}, "along_the_path": {"before": {"eV_against_the_top_on_the_structures_mesh": -0.14, "parting_Rh1–O2_Å": 1.96, "bonded": "Rh to 3 Rh; O to 2 Rh"}, "top": {"eV_against_the_top_on_the_structures_mesh": 0.0, "parting_Rh1–O2_Å": 2.31, "bonded": "Rh to 3 Rh; O to 3 Rh"}, "after": {"eV_against_the_top_on_the_structures_mesh": -0.43, "parting_Rh1–O2_Å": 4.23, "bonded": "Rh to 3 Rh; O to 3 Rh"}}, "at_the_top": {"bonds_to_the_slab_Å": {"Rh1–Rh(s)": [2.45, 2.5, 2.6], "O2–Rh(s)": [1.98, 2.02, 2.31]}, "own_bonds_Å": {"Rh1–O2": 2.31}, "bader_charge_e": -0.58, "bader_charges_e": {"Rh1": 0.19, "O2": -0.78}, "work_function_eV": {"clean": 5.43, "with_it": 5.09}, "d_band_centre_of_the_bonded_atoms_when_clean_eV": -1.77, "largest_move_of_a_slab_atom_Å": 0.08, "wavenumbers_cm-1": "198i 75 104 188 330 473", "structure_Å": "Rh1 0.00 0.00 1.97; O2 -1.18 1.92 1.42; Rh(s) -1.47 0.55 0.02; Rh(s) -0.06 -1.76 0.06; Rh(s) 1.37 0.57 0.02; Rh(s) -2.76 2.92 0.07; Rh(s) -0.04 2.92 0.08"}}, "run_times": ["a search for a fragment's poses with the learned potential PET-MAD (66 atoms): 96 s on 16 vCPUs (AMD EPYC).", "a search for a step's saddles with the learned potential PET-MAD (66 atoms): 225 s on 16 vCPUs (AMD EPYC).", "rev-vdW-DF2 search for a saddle and its ends in our DFT code, with the learned potential PET-MAD choosing the steps, 2 runs (66 atoms): 424 to 454 s each on 16 vCPUs (AMD EPYC).", "rev-vdW-DF2 relaxation of a slab in our DFT code (64 atoms): 27 s on 16 vCPUs (AMD EPYC).", "rev-vdW-DF2 single point on a slab in our DFT code, with a search for lower electronic states, 3 runs (64 to 66 atoms): 21 to 254 s each on 16 vCPUs (AMD EPYC).", "r²SCAN+rVV10 single point on a slab in our DFT code, with a search for lower electronic states, 2 runs (64 to 66 atoms): 103 to 107 s each on 16 vCPUs (AMD EPYC).", "optB88-vdW single point on a slab in our DFT code, with a search for lower electronic states, 2 runs (64 to 66 atoms): 43 to 61 s each on 16 vCPUs (AMD EPYC).", "RPBE single point on a slab in our DFT code, with a search for lower electronic states, 2 runs (64 to 66 atoms): 26 to 28 s each on 16 vCPUs (AMD EPYC).", "searches for saddles and their ends with a learned potential, and not DFT (66 atoms): 10 s on one shared H100.", "rev-vdW-DF2 force constants of an adsorbate by finite differences in our DFT code (66 atoms): 185 s on 16 vCPUs (AMD EPYC)."]}